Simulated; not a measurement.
{"formula": "Mn5Rh6Sn", "space_group": "Immm", "property": "orbital make-up of the electronic states", "method": {"name": "r²SCAN, with Löwdin's projections of the states", "program": "our DFT code", "known_error": "In our tests on 61 crystals, our DFT code and VASP agreed within 0.05 eV on a centre and 1 point on a share nine times in ten, but another choice of orbitals often changes a share by 10 to 60% of itself, and typically moves a centre by 0.1 eV, or by 0.3 for an early metal's d and 0.7 for a metal's p."}, "notes": ["Our DFT code projects the states on free atoms' orbitals, made orthogonal by Löwdin's method, and our own script averages over energy, so counts and shares are approximate.", "A shell's centre is the mean energy of the middle 80% of its filled states, over all its element's atoms, and its marks are the means around their 10% and 90% points. Its count includes its share of the bonds, so a formally empty shell has one too.", "Energies are from the Fermi level, and states are counted down to −12 eV, or −17 for Sn 5s and Sn 5p. A shell may have gaps between its marks, so its centre is a mean and needn't be a level. Weight in a distant band can pull a mark far out, and the centre too.", "Densities of states are of both spins, and are converged to about 5%, except beside narrow peaks and in dips. Those at the Fermi level are averaged over about 0.1 eV, so beside a steep edge they take in its tail.", "The rest of the states lies in shells that aren't named, such as most elements' outer s, or in no orbital, as between the atoms. Most metals' empty p shells aren't projected on, so their neighbours' counts and shares take in part of that weight.", "These states are calculated without spin–orbit coupling, which would split Sn 5p.", "The remaining notes are on the crystal's structure and ground state.", "r²SCAN can give a metal moments that are too large, or that the real one lacks, and can choose the wrong order.", "r²SCAN's large moments on Mn made several metals' volumes over 5% too large in our tests."], "caution": "The crystal's structure or ground state is in some doubt; see the notes after the results.", "values": {"filled_shells": {"Mn 3d": {"electrons_per_atom": 5.5, "centre_eV": -2.74, "lower_mark_eV": -4.5, "upper_mark_eV": -1.0}, "Rh 4d": {"electrons_per_atom": 8.5, "centre_eV": -2.58, "lower_mark_eV": -4.6, "upper_mark_eV": -0.9}, "Sn 5s": {"electrons_per_atom": 1.3, "centre_eV": -8.57, "lower_mark_eV": -9.7, "upper_mark_eV": -2.9}, "Sn 5p": {"electrons_per_atom": 2.8, "centre_eV": -4.23, "lower_mark_eV": -6.1, "upper_mark_eV": -1.1}}, "states_at_the_fermi_level_per_eV_per_atom": 0.43, "mean_states_per_eV_per_atom_in_ranges_from_the_fermi_level": {"−1.5 to 0 eV": 1.09, "−0.3 to 0 eV": 0.48, "0 to 0.3 eV": 0.45, "0 to 1.5 eV": 0.4}, "shares_at_the_fermi_level_percent": {"Rh 4d": 60, "Mn 3d": 23, "Sn 5p": 4, "Sn 5s": 1, "the rest": 12}, "states_at_the_fermi_level_per_eV_per_atom_of_its_element": {"Mn 3d": 0.24, "Rh 4d": 0.52, "Sn 5s": 0.036, "Sn 5p": 0.18}}, "structure": {"cell": {"a": 4.3, "b": 6.225, "c": 12.969}, "sites": [["Mn", "2a", 0, 0, 0], ["Mn", "4i", 0, 0, 0.3304], ["Mn", "4j", 0.5, 0, 0.1679], ["Rh", "4h", 0, 0.2562, 0.5], ["Rh", "8l", 0, 0.2474, 0.1671], ["Sn", "2d", 0.5, 0, 0.5]], "relaxed_in": "r²SCAN", "starting_structure": "a calculated one from the Alexandria database"}, "ground_state": {"method": "r²SCAN", "program": "our DFT code", "energy_above_hull_meV_per_atom": 4, "magnetic_order": "antiferromagnetic"}, "notes_on_the_results": {"notes": ["Within 1.5 eV of the Fermi level the density of states, per eV and atom and averaged over about 0.1 eV, is highest (2.07) at the lower end of that range. Within 1.5 eV of the Fermi level it is lowest (0.27) at +0.70 eV.", "The remaining notes are on the crystal's structure and ground state.", "In its magnetic order, a distortion shifts atoms by up to 0.02 Å, which is averaged out in the structure that is given."]}, "run_times": {"this_property": ["Our DFT code, r²SCAN single point with density of states (24 atoms, 144 k-points, 825-point k-mesh for the density of states, spin-polarised): 6.4 min on 16 vCPUs (Intel Xeon)."]}}